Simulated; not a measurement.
{"formula": "Cu2ZnSiTe3S", "space_group": "Cm", "property": "Seebeck coefficient against doping and temperature", "of": {"carriers": "holes"}, "method": {"name": "Boltzmann equation at a constant relaxation time, on r²SCAN's bands with spin–orbit coupling", "program": "The DFT code and BoltzTraP2 26.3.1", "known_error": "In our tests on 18 doped crystals with gaps under 1 eV in r²SCAN, it missed 76 measured coefficients by 24 μV/K in the median, and nine in ten by under 100."}, "notes": ["BoltzTraP2 interpolated the bands from 402 k-points that symmetry leaves distinct, and misses further points near the edges by about 1 meV.", "The undoped values hang on the gap, and the coefficient above all on the assumption that electrons and holes have the same relaxation time. At 300 K they hold only for a perfect crystal, since a real one's defects can outnumber so few carriers.", "Each mass is that of one parabolic band with as many holes and the same conductivity or Seebeck coefficient. Those are of the holes alone, and count the undoped crystal's own among them.", "The values without an axis are for grains of all orientations side by side. In so low a symmetry the axes are the conductivity's principal ones, which are found anew at each doping and temperature.", "While one sign of carrier conducts, the coefficient depends on how the relaxation time changes with energy, and not on its length. The second set of values has scattering in proportion to the density of states, which in doped crystals missed measurements by more, nearly always falling short, and sometimes had the wrong sign.", "Doping only moves the Fermi level in the static crystal's bands, which is crude at 10²¹ per cm³. Phonon drag and polarons are left out, and whether the crystal can be so doped or so heated isn't calculated.", "The remaining notes are on the crystal's structure and ground state.", "r²SCAN puts Cu's and Ag's filled d levels too high, so such a compound's gap is typically 0.6 to 1.1 eV too narrow, and can close."], "caution": "Some of these results are doubtful; see the notes after them.", "values": {"net_doping_per_cm3": [1e+18, 1e+19, 1e+20, 1e+21], "seebeck_coefficient_microvolt_per_K": {"300 K": [403, 220, 98, 61], "600 K": [484, 359, 200, 105], "900 K": [-11, 377, 277, 138]}, "seebeck_coefficient_with_scattering_by_density_of_states_microvolt_per_K": {"300 K": [314, 134, 28, 5], "600 K": [276, 238, 81, 21], "900 K": [-237, 118, 137, 40]}, "seebeck_coefficient_by_axis_microvolt_per_K": {"best conducting": {"300 K": [401, 217, 90, 64], "600 K": [497, 348, 189, 103], "900 K": [52, 386, 266, 131]}, "second": {"300 K": [418, 236, 110, 48], "600 K": [474, 374, 207, 93], "900 K": [-40, 361, 276, 130]}, "third": {"300 K": [392, 214, 123, 66], "600 K": [430, 399, 249, 126], "900 K": [-150, 361, 328, 172]}}, "conductivity_over_relaxation_time_1e18_per_ohm_m_s": {"300 K": [0.069, 0.65, 5.0, 36], "600 K": [0.056, 0.51, 4.5, 34], "900 K": [0.25, 0.46, 3.9, 31]}, "conductivity_over_relaxation_time_by_axis_1e18_per_ohm_m_s": {"best conducting": {"300 K": [0.15, 1.4, 10, 66], "600 K": [0.11, 1.0, 8.8, 62], "900 K": [0.41, 0.88, 7.4, 57]}, "second": {"300 K": [0.038, 0.37, 3.3, 23], "600 K": [0.036, 0.32, 3.0, 22], "900 K": [0.19, 0.32, 2.6, 20]}, "third": {"300 K": [0.02, 0.18, 1.4, 18], "600 K": [0.019, 0.16, 1.5, 17], "900 K": [0.15, 0.2, 1.6, 17]}}, "undoped_seebeck_coefficient_microvolt_per_K": {"300 K": -142, "600 K": -124, "900 K": -108}, "undoped_seebeck_coefficient_with_scattering_by_density_of_states_microvolt_per_K": {"300 K": -470, "600 K": -339, "900 K": -263}, "undoped_seebeck_coefficient_by_axis_microvolt_per_K": {"best conducting": {"300 K": 91, "600 K": -22, "900 K": -54}, "second": {"300 K": -308, "600 K": -164, "900 K": -122}, "third": {"300 K": -586, "600 K": -340, "900 K": -224}}, "undoped_conductivity_over_relaxation_time_1e18_per_ohm_m_s": {"300 K": 7.5e-05, "600 K": 0.026, "900 K": 0.26}, "undoped_conductivity_over_relaxation_time_by_axis_1e18_per_ohm_m_s": {"best conducting": {"300 K": 0.00012, "600 K": 0.042, "900 K": 0.42}, "second": {"300 K": 5.6e-05, "600 K": 0.02, "900 K": 0.2}, "third": {"300 K": 4.4e-05, "600 K": 0.016, "900 K": 0.17}}, "undoped_carriers_of_each_sign_per_cm3": {"300 K": 430000000000000.0, "600 K": 1.8e+17, "900 K": 2.1e+18}, "fermi_level_below_the_valence_band_top_eV": {"300 K": [-0.05, 0.01, 0.12, 0.31], "600 K": [-0.18, -0.06, 0.08, 0.29], "900 K": [-0.28, -0.17, 0.02, 0.26]}, "conductivity_mass_in_electron_masses": {"300 K": [0.41, 0.43, 0.57, 0.79], "600 K": [0.55, 0.56, 0.63, 0.84], "900 K": [0.68, 0.69, 0.73, 0.9]}, "seebeck_mass_in_electron_masses": {"300 K": [0.49, 0.53, 0.75, 2.1], "600 K": [0.79, 0.82, 1.0, 1.9], "900 K": [1.2, 1.2, 1.3, 1.8]}, "highest_power_factor_over_relaxation_time_1e10_W_per_m_K2_s": {"300 K": 13, "600 K": 37, "900 K": 60}, "doping_at_that_power_factor_per_cm3": {"300 K": 1e+21, "600 K": 1e+21, "900 K": 1e+21}, "seebeck_coefficient_at_that_power_factor_microvolt_per_K": {"300 K": 61, "600 K": 105, "900 K": 138}, "with_a_coefficient_of_at_least_100_microvolt_per_K": {"highest_power_factor_over_relaxation_time_1e10_W_per_m_K2_s": {"300 K": 4.7}, "doping_at_that_power_factor_per_cm3": {"300 K": 9e+19}, "seebeck_coefficient_at_that_power_factor_microvolt_per_K": {"300 K": 100}}, "gap_of_these_bands_eV": 0.49}, "structure": {"cell": {"a": 8.15, "b": 8.236, "c": 7.008, "beta": 124.71}, "sites": [["Cu", "4b", 0, 0.2234, 0], ["Zn", "2a", 0.4683, 0, 0.4627], ["Si", "2a", 0.0046, 0, 0.4626], ["Te", "2a", 0.6222, 0, 0.2084], ["Te", "4b", 0.12, 0.2422, 0.7334], ["S", "2a", 0.1074, 0, 0.2331]], "relaxed_in": "r²SCAN", "starting_structure": "a calculated one from the Open Quantum Materials Database"}, "ground_state": {"method": "r²SCAN", "program": "dft", "energy_above_hull_meV_per_atom": 48, "magnetic_order": "none"}, "notes_on_the_results": {"notes": ["The undoped crystal's own electrons and holes change the coefficient by 10 μV/K or more up to 10¹⁸ per cm³ at 600 K and up to 10¹⁹ at 900 K, and the second set's often at heavier doping and lower temperature too. Those values, of which some even have their sign reversed, hang on the gap, and on giving electrons and holes the same relaxation time. r²SCAN usually makes a gap too narrow. HSE06 gives these bands a gap of 1.02 eV.", "The bands have a gap of 0.49 eV, against a gap of 0.56 eV without spin–orbit coupling.", "Within 0.3 eV of their top, the valence bands have maxima at Γ (one valley), at a point near k = (0, 0.03, 0) (one valley, in one spin–orbit branch, 0.18 eV lower) and at the zone-boundary point k = (1, 0, −0.5) (one valley, 0.19 eV lower). Here k is in the reciprocal axes of the conventional cell. Valleys with a barrier of under 15 meV between them count as one. Where the coupling parts the spins, a valley that is named for a point may lie beside it.", "The highest power factor is sought among the dopings of 10¹⁷ to 10²¹ per cm³ that give the coefficient the carriers' own sign, and leave the Fermi level within 0.5 eV of the gap. At 300, 600 and 900 K it is still rising at one of those limits. At 300 K its coefficient is under 100 μV/K in size, so the carriers' own conduction of heat would leave a poor thermoelectric."]}, "run_times": {"this_property": ["r²SCAN+SOC single point with band energies, 4 runs (8 atoms, 100 k-points): from 21 s (bands at 37 k-points) to 67 s (bands at 192 k-points) on 16 vCPUs (AMD EPYC), summing to 2.6 min.", "BoltzTraP2, band interpolation and Boltzmann transport (8 atoms, 12 bands, 402 irreducible k-points): 22 s on 4 vCPUs (AMD EPYC).", "BoltzTraP2, band interpolation and search for valleys (8 atoms, 12 bands, 402 irreducible k-points): 18 s on 4 vCPUs (AMD EPYC).", "Together these used 45 vCPU-minutes."]}}